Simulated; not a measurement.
{"formula": "HgCr2S4", "space_group": "Fd-3m", "property": "cell", "units": {"volume": "Å³ per atom", "a": "Å"}, "notes": ["A calculated cell leaves out zero-point and thermal expansion, unless its method names them.", "The starting structure is a calculated one from the Materials Project, with 14 atoms in the primitive cell.", "The ground states with a U are in PBE+U (U = 2.8 eV on Cr).", "Each ground state has the lowest of a few collinear magnetic orders, which needn't be the real crystal's.", "A method without structure_from relaxed the crystal itself. Its time sums all of its runs on this crystal, with any search of magnetic orders. A method with structure_from starts from that ground state, whose runs its time leaves out, and so does one with relaxed_again_from, which then relaxes the crystal by its own method. Runs on elements and free atoms, which many crystals share, are mostly left out too. Machines differ, so like runs' times can differ severalfold. K-points are counted before symmetry."], "notes_on_several_methods": [{"methods": ["AM05", "BLYP", "PBE", "PBEsol", "revPBE", "RPBE", "optB86b-vdW", "optB88-vdW", "PBE+D3", "rev-vdW-DF2", "revPBE+D3", "rVV10", "vdW-DF-cx", "vdW-DF2", "vdW-DF3-opt2", "OFR2", "revTPSS"], "note": "The ground state's runs didn't search the filling of the open d or f shell, so a state of lower energy, perhaps with a gap, may have been missed."}], "caution": "Some of these results are doubtful; see the notes after them.", "calculated": {"the local density approximation": [{"method": "LDA", "program": "our DFT code", "values": {"volume": 18.01, "a": 10.029}, "magnetic_order": "antiferromagnetic", "vCPU_hours": 1.1, "longest_run": "Our DFT code, LDA single point with band energies (28 atoms, 216 k-points, bands at 46 k-points, spin-polarised): 2.3 min on 16 vCPUs (Intel Xeon)"}], "GGAs": [{"method": "AM05", "program": "VASP 6.6.1", "values": {"volume": 18.83, "a": 10.178}, "magnetic_order": "ferromagnetic, undecided"}, {"method": "BLYP", "program": "our DFT code", "values": {"volume": 20.93, "a": 10.543}, "magnetic_order": "ferromagnetic", "vCPU_hours": 1.5, "longest_run": "Our DFT code, BLYP relaxation (28 atoms, 216 k-points, spin-polarised, 4 steps): 3.6 min on 16 vCPUs (Intel Xeon)"}, {"method": "PBE", "program": "VASP 6.6.1", "values": {"volume": 19.72, "a": 10.336}, "magnetic_order": "ferromagnetic"}, {"method": "PBE", "program": "our DFT code", "values": {"volume": 19.68, "a": 10.33}, "magnetic_order": "ferromagnetic", "vCPU_hours": 0.44, "longest_run": "Our DFT code, PBE single point (28 atoms, 64 k-points, spin-polarised, light settings): 32 s on 4 vCPUs (Intel Xeon)"}, {"method": "PBEsol", "program": "our DFT code", "values": {"volume": 18.74, "a": 10.161}, "magnetic_order": "ferromagnetic, undecided", "vCPU_hours": 0.57, "longest_run": "Our DFT code, PBEsol single point (28 atoms, 64 k-points, spin-polarised, light settings): 29 s on 4 vCPUs (Intel Xeon)"}, {"method": "PBEsol", "program": "VASP 6.6.1", "values": {"volume": 18.75, "a": 10.165}, "magnetic_order": "ferromagnetic, undecided"}, {"method": "revPBE", "program": "our DFT code", "values": {"volume": 20.2, "a": 10.419}, "magnetic_order": "ferromagnetic", "vCPU_hours": 0.66, "longest_run": "Our DFT code, revPBE single point (28 atoms, 256 k-points, spin-polarised): 48 s on 16 vCPUs (AMD EPYC)"}, {"method": "RPBE", "program": "our DFT code", "values": {"volume": 20.39, "a": 10.453}, "magnetic_order": "ferromagnetic", "vCPU_hours": 0.75, "longest_run": "Our DFT code, RPBE single point (28 atoms, 64 k-points, spin-polarised, light settings): 37 s on 4 vCPUs (Intel Xeon)"}], "GGAs with dispersion forces": [{"method": "BEEF-vdW", "program": "VASP 6.6.1", "values": {"volume": 20.17, "a": 10.415}, "magnetic_order": "ferromagnetic"}, {"method": "optB86b-vdW", "program": "VASP 6.6.1", "values": {"volume": 19.29, "a": 10.261}, "magnetic_order": "ferromagnetic"}, {"method": "optB88-vdW", "program": "VASP 6.6.1", "values": {"volume": 19.67, "a": 10.328}, "magnetic_order": "ferromagnetic"}, {"method": "PBE+D3", "program": "our DFT code", "caution": "Some of these results are doubtful; see the notes after them.", "values": {"volume": 18.99, "a": 10.208}, "magnetic_order": "ferromagnetic, undecided", "vCPU_hours": 0.67, "longest_run": "Our DFT code, PBE+D3 single point (28 atoms, 216 k-points, spin-polarised): 38 s on 16 vCPUs (AMD EPYC)"}, {"method": "rev-vdW-DF2", "program": "VASP 6.6.1", "values": {"volume": 19.34, "a": 10.269}, "magnetic_order": "ferromagnetic, undecided"}, {"method": "revPBE+D3", "program": "our DFT code", "caution": "Some of these results are doubtful; see the notes after them.", "values": {"volume": 18.91, "a": 10.193}, "magnetic_order": "ferromagnetic, undecided", "vCPU_hours": 0.56, "longest_run": "Our DFT code, revPBE+D3 single point (28 atoms, 216 k-points, spin-polarised): 32 s on 16 vCPUs (Intel Xeon)"}, {"method": "rVV10", "program": "VASP 6.6.1", "values": {"volume": 20.0, "a": 10.384}, "magnetic_order": "ferromagnetic, undecided"}, {"method": "vdW-DF-cx", "program": "VASP 6.6.1", "values": {"volume": 19.01, "a": 10.211}, "magnetic_order": "ferromagnetic"}, {"method": "vdW-DF2", "program": "VASP 6.6.1", "values": {"volume": 21.4, "a": 10.621}, "magnetic_order": "ferromagnetic, undecided"}, {"method": "vdW-DF3-opt2", "program": "VASP 6.6.1", "values": {"volume": 19.23, "a": 10.25}, "magnetic_order": "ferromagnetic, undecided"}], "meta-GGAs": [{"method": "LAK", "program": "VASP 6.6.1", "values": {"volume": 20.36, "a": 10.447}, "magnetic_order": "ferromagnetic"}, {"method": "MS2", "program": "VASP 6.6.1", "values": {"volume": 19.45, "a": 10.288}, "magnetic_order": "ferromagnetic"}, {"method": "OFR2", "program": "VASP 6.6.1", "values": {"volume": 19.07, "a": 10.222}, "magnetic_order": "ferromagnetic, undecided"}, {"method": "revTPSS", "program": "VASP 6.6.1", "values": {"volume": 19.41, "a": 10.282}, "magnetic_order": "ferromagnetic"}, {"method": "r²SCAN", "program": "our DFT code", "values": {"volume": 19.49, "a": 10.295}, "magnetic_order": "ferromagnetic", "vCPU_hours": 0.41, "longest_run": "Our DFT code, r²SCAN single point (28 atoms, 108 k-points, spin-polarised): 88 s on 4 vCPUs (Intel Xeon 6975P-C)"}, {"method": "r²SCAN", "program": "VASP 6.6.1", "values": {"volume": 19.5, "a": 10.297}, "magnetic_order": "ferromagnetic"}, {"method": "r²SCAN", "program": "ABINIT 10.8.3", "values": {"volume": 19.55, "a": 10.307}, "magnetic_order": "ferromagnetic"}, {"method": "r²SCAN+D3", "program": "our DFT code", "caution": "Some of these results are doubtful; see the notes after them.", "values": {"volume": 19.15, "a": 10.236}, "magnetic_order": "ferromagnetic", "vCPU_hours": 0.44, "longest_run": "Our DFT code, r²SCAN+D3 single point (28 atoms, 32 k-points, spin-polarised, light settings): 31 s on 4 vCPUs (Intel Xeon)"}, {"method": "r²SCAN+D4", "program": "our DFT code", "values": {"volume": 19.25, "a": 10.254}, "magnetic_order": "ferromagnetic", "vCPU_hours": 0.36, "longest_run": "Our DFT code, r²SCAN+D4 single point (28 atoms, 32 k-points, spin-polarised, light settings): 30 s on 4 vCPUs (Intel Xeon)"}, {"method": "r²SCAN+rVV10", "program": "our DFT code", "values": {"volume": 19.25, "a": 10.253}, "magnetic_order": "ferromagnetic", "vCPU_hours": 0.57, "longest_run": "Our DFT code, r²SCAN+rVV10 single point (28 atoms, 32 k-points, spin-polarised, light settings): 32 s on 16 vCPUs (Intel Xeon)"}, {"method": "SCAN", "program": "VASP 6.6.1", "values": {"volume": 19.34, "a": 10.269}, "magnetic_order": "ferromagnetic"}], "functionals with a Hubbard U": [{"method": "PBE+U", "program": "our DFT code", "values": {"volume": 20.14, "a": 10.41}, "magnetic_order": "ferromagnetic", "vCPU_hours": 0.82, "longest_run": "Our DFT code, PBE+U relaxation (28 atoms, 64 k-points, spin-polarised, 4 steps): 73 s on 16 vCPUs (Intel Xeon)"}], "hybrid functionals": [{"method": "B3LYP", "program": "our DFT code", "values": {"volume": 20.38, "a": 10.45}, "magnetic_order": "ferromagnetic", "vCPU_hours": 9.1, "longest_run": "Our DFT code, B3LYP relaxation (14 atoms, 4×4×4 k-mesh, spin-polarised, 5 steps): 12 min on 16 vCPUs (Intel Xeon)"}, {"method": "HSE06", "program": "our DFT code", "values": {"volume": 19.46, "a": 10.292}, "magnetic_order": "ferromagnetic", "vCPU_hours": 5.4, "longest_run": "Our DFT code, HSE06 single point (28 atoms, 32 k-points, spin-polarised): 3.5 min on 32 vCPUs (AMD EPYC)"}, {"method": "HSE06+D3", "program": "our DFT code", "caution": "Some of these results are doubtful; see the notes after them.", "values": {"volume": 18.84, "a": 10.181}, "magnetic_order": "ferromagnetic", "vCPU_hours": 6.2, "longest_run": "Our DFT code, HSE06+D3 single point (28 atoms, 32 k-points, spin-polarised): 3.5 min on 32 vCPUs (AMD EPYC)"}, {"method": "HSEsol", "program": "our DFT code", "values": {"volume": 18.84, "a": 10.181}, "magnetic_order": "ferromagnetic", "vCPU_hours": 14, "longest_run": "Our DFT code, HSEsol relaxation (28 atoms, 32 k-points, spin-polarised, 5 steps): 11 min on 32 vCPUs (AMD EPYC)"}, {"method": "PBE0", "program": "our DFT code", "values": {"volume": 19.42, "a": 10.283}, "magnetic_order": "ferromagnetic", "vCPU_hours": 8.2, "longest_run": "Our DFT code, PBE0 relaxation (14 atoms, 4×4×4 k-mesh, spin-polarised, 4 steps): 5.8 min on 16 vCPUs (Intel Xeon)"}, {"method": "r²SCAN0", "program": "our DFT code", "values": {"volume": 19.37, "a": 10.275}, "magnetic_order": "ferromagnetic", "vCPU_hours": 6.8, "longest_run": "Our DFT code, r²SCAN0 single point (28 atoms, 32 k-points, spin-polarised): 4.0 min on 32 vCPUs (AMD EPYC)"}, {"method": "r²SCANh", "program": "our DFT code", "values": {"volume": 19.45, "a": 10.289}, "magnetic_order": "ferromagnetic", "vCPU_hours": 6.4, "longest_run": "Our DFT code, r²SCANh single point (28 atoms, 32 k-points, spin-polarised): 5.3 min on 32 vCPUs (AMD EPYC)"}]}, "without_a_value": [{"methods": ["r²SCAN-L in VASP"], "why": "It gave no result. The electrons settled in another state when the bands were calculated."}], "notes_on_the_results": {"notes_on_several_methods": [{"methods": ["PBE+D3", "revPBE+D3", "r²SCAN+D3", "HSE06+D3"], "note": "D3's coefficients change steeply with this crystal's size, which may have given it a false cell, energy, modulus or magnetic order."}]}}